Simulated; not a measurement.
{"material": "amorphous Sn₅₅Ga₃₅Zn₁₀ oxide", "family": "amorphous oxide semiconductors", "design": {"base": "Sn", "second": "Zn", "second_percent": 10, "third": "Ga", "third_percent": 35, "fourth": null, "fourth_percent": 0}, "nominal_atomic_percent": {"Ga": 12.84, "O": 63.3, "Sn": 20.18, "Zn": 3.67}, "method": "One cell of this glass, which learned potentials quenched from the melt and DFT then relaxed. One cell's values scatter about the glass's. Springs kept the hot anions from pairing. So fast a quench leaves more disorder than a real glass has, and the composition may really crystallise or unmix. VASP then calculated the cells in r²SCAN+rVV10 at one k-point, without spin. A cell counts as relaxed if no force is over 0.15 eV/Å. A learned potential proposes how the ions follow a strain or a field, and directions in which it slides are pinned. That can leave one cell's modulus a fifth too high. The moduli are Voigt's averages, an upper bound. Neighbours are counted within 1.32 times the cation's usual distance to its three nearest anions, and their means are over the cations. The mean bond length averages each kind of bond's median. The formation energy is from the elements' crystals and molecules, whose runs had their own cutoff and k-meshes, with no correction. The electrons' responses are plain r²SCAN's. ε∞ is from our DFT code, by perturbation theory on a 3×3×3 mesh, with the cells as VASP had relaxed them. The ions' part of κ is VASP's, with Born charges from a finite field at one k-point. The spectrum is VASP's, of independent electrons on a 3×3×3 mesh, with the empty bands raised by HSE06's shift. Tauc's line is fitted where α is 30,000 to 200,000 per cm, and no gap is given where it ends well below the cells' lowest transitions. The index is at 633 nm, from our DFT code's ε∞, with that spectrum's dispersion.", "check_against_measurements": {"summary": "Against measurements on dense films and bulk glasses of oxides and oxynitrides, this method's mean error, and its root-mean-square error in a change, were: density 1% low and 5% (45 cases); Young's modulus 18% low and 21% (29 cases); index 1% high and 3% (34 cases); dielectric constant κ 3% low and 37% (76 cases); Tauc gap 13% low and 23% (31 cases, and 1 with no value). Over amorphous materials of all sorts, they were 1% high and 2% for 50 bond lengths, and 1% high and 13% for 53 coordination numbers. No formation energy or thermal conductivity was compared. Those cases had ε∞ from VASP's finite field at one k-point, so the index and κ with our DFT code's ε∞ haven't been compared with measurements.", "properties": {"density": {"bar": "met", "least_change_taken_as_resolved": "12%"}, "Young's modulus": {"bar": "missed, with an error in a change of 21% (23% among films), against a bar of 11% and 64% for predicting no change", "least_change_taken_as_resolved": "26%"}, "refractive index": {"bar": "missed, with an error in a change of 4.1% among films, against a bar of 3.5% and 19% for predicting no change", "least_change_taken_as_resolved": "7%"}, "dielectric constant κ": {"bar": "missed, with an error in a change of 37% (45% among films), against a bar of 15% and 90% for predicting no change", "least_change_taken_as_resolved": "57%"}, "mean bond length": {"bar": "missed, with an error in a change of 2.7% among films, against a bar of 2% and 22% for predicting no change", "least_change_taken_as_resolved": "4%"}, "mean coordination number": {"bar": "missed, with an error in a change of 13% (15% among films), against a bar of 10% and 69% for predicting no change", "least_change_taken_as_resolved": "17%"}}}, "atoms_in_the_cell": {"Ga": 12, "O": 62, "Sn": 20, "Zn": 4}, "density_g_per_cm3": 6.093, "youngs_modulus_gpa": 111.384, "mean_coordination": 5.139, "mean_bond_length_angstrom": 2.008, "formation_energy_ev_per_atom": -1.797, "static_dielectric_constant": 13.967, "refractive_index": 2.077, "bulk_modulus_gpa": 97.009, "shear_modulus_gpa": 42.557, "electronic_dielectric_constant": 4.113, "hse06_gap_between_levels_at_gamma_ev": 2.417, "failures": [], "structure_from_the_learned_potential": {"cubic_cell_side_angstrom": 10.687, "positions_angstrom": {"Ga": [[6.233, 5.075, 9.931], [1.926, 1.318, 0.713], [2.668, 0.62, 8.727], [10.213, 7.373, 6.008], [0.578, 2.846, 7.986], [10.598, 10.579, 4.797], [9.086, 10.112, 2.11], [2.782, 0.04, 3.34], [10.318, 10.438, 7.648], [10.207, 3.749, 10.654], [10.156, 5.985, 1.634], [1.659, 6.305, 10.031]], "O": [[0.524, 3.078, 6.174], [10.606, 5.745, 6.737], [1.729, 10.209, 4.776], [6.034, 2.021, 1.771], [6.721, 7.081, 10.046], [9.095, 6.723, 0.304], [1.627, 4.14, 3.365], [10.216, 1.426, 8.556], [6.857, 4.912, 1.033], [0.667, 5.165, 0.426], [7.674, 2.897, 3.762], [4.432, 3.04, 3.963], [5.365, 8.887, 8.568], [7.101, 4.675, 8.361], [6.234, 1.692, 6.189], [8.661, 6.381, 2.791], [8.186, 4.034, 6.162], [6.936, 0.782, 9.234], [3.645, 6.068, 3.134], [6.214, 5.318, 4.058], [3.547, 2.061, 0.284], [4.293, 3.945, 7.687], [4.599, 0.158, 3.403], [9.288, 9.835, 9.093], [9.924, 4.402, 4.34], [10.501, 9.112, 6.308], [0.778, 6.851, 4.627], [10.576, 10.082, 1.092], [9.55, 4.03, 1.786], [8.429, 0.945, 1.272], [2.911, 7.609, 0.062], [2.66, 7.651, 7.555], [4.459, 0.907, 8.758], [1.587, 10.469, 7.54], [4.619, 5.997, 9.393], [9.462, 9.446, 3.832], [10.248, 4.144, 8.815], [2.129, 2.397, 8.8], [2.226, 5.105, 8.787], [6.129, 8.231, 4.043], [2.536, 9.194, 2.282], [0.753, 7.335, 1.921], [3.358, 4.642, 0.755], [4.243, 10.384, 6.299], [3.427, 8.117, 4.727], [5.389, 6.653, 6.592], [7.091, 0.018, 3.747], [5.412, 7.64, 1.576], [0.398, 2.253, 0.563], [7.216, 9.443, 6.729], [10.248, 1.469, 3.754], [8.636, 7.112, 7.937], [7.678, 8.948, 1.726], [2.989, 5.378, 5.673], [2.147, 10.52, 10.334], [9.511, 0.742, 6.102], [8.469, 7.165, 5.33], [0.608, 7.804, 9.7], [5.148, 10.065, 0.571], [2.106, 1.493, 2.524], [8.467, 2.927, 10.356], [5.54, 3.269, 9.933]], "Sn": [[5.903, 1.701, 4.071], [3.552, 3.7, 9.633], [7.75, 3.063, 1.602], [4.846, 7.961, 10.274], [5.407, 1.303, 10.589], [3.483, 4.059, 2.599], [1.107, 4.858, 5.225], [3.688, 5.901, 7.502], [5.79, 10.681, 7.512], [7.747, 9.08, 4.878], [8.913, 5.157, 7.76], [2.162, 7.459, 3.3], [1.346, 8.881, 0.553], [8.844, 0.93, 9.98], [8.123, 5.328, 4.411], [2.707, 9.191, 6.353], [9.343, 2.571, 5.174], [7.367, 6.928, 1.3], [4.904, 6.666, 4.655], [5.807, 9.518, 2.412]], "Zn": [[0.406, 2.767, 2.578], [9.362, 7.95, 9.546], [6.737, 7.669, 7.79], [6.065, 3.345, 7.274]]}}, "structure_relaxed_by_dft": {"cubic_cell_side_angstrom": 10.675, "positions_angstrom": {"Ga": [[6.223, 5.076, 9.923], [1.908, 1.308, 0.704], [2.669, 0.614, 8.701], [10.2, 7.356, 6.006], [0.582, 2.856, 7.965], [10.578, 10.554, 4.8], [9.072, 10.127, 2.124], [2.774, 0.053, 3.337], [10.293, 10.421, 7.648], [10.195, 3.757, 10.646], [10.15, 5.97, 1.652], [1.675, 6.29, 10.033]], "O": [[0.539, 3.061, 6.145], [10.609, 5.722, 6.729], [1.725, 10.191, 4.771], [6.016, 2.024, 1.778], [6.724, 7.096, 10.033], [9.08, 6.658, 0.288], [1.62, 4.139, 3.347], [10.193, 1.439, 8.529], [6.824, 4.911, 1.052], [0.694, 5.144, 0.452], [7.659, 2.905, 3.761], [4.421, 3.033, 3.961], [5.343, 8.885, 8.55], [7.101, 4.686, 8.354], [6.234, 1.685, 6.181], [8.641, 6.374, 2.795], [8.183, 4.015, 6.171], [6.942, 0.786, 9.225], [3.634, 6.058, 3.114], [6.194, 5.295, 4.063], [3.542, 2.059, 0.29], [4.304, 3.941, 7.678], [4.596, 0.157, 3.412], [9.283, 9.828, 9.116], [9.91, 4.395, 4.334], [10.453, 9.106, 6.296], [0.781, 6.845, 4.616], [10.586, 10.094, 1.121], [9.539, 4.019, 1.796], [8.4, 0.96, 1.271], [2.914, 7.61, 0.062], [2.659, 7.639, 7.543], [4.461, 0.91, 8.754], [1.577, 10.443, 7.526], [4.62, 6.013, 9.38], [9.449, 9.414, 3.828], [10.245, 4.155, 8.81], [2.13, 2.394, 8.784], [2.229, 5.092, 8.77], [6.122, 8.214, 4.046], [2.549, 9.19, 2.272], [0.746, 7.336, 1.918], [3.38, 4.65, 0.735], [4.244, 10.384, 6.301], [3.433, 8.116, 4.715], [5.388, 6.65, 6.585], [7.094, 0.017, 3.74], [5.401, 7.63, 1.582], [0.361, 2.218, 0.528], [7.216, 9.435, 6.732], [10.219, 1.452, 3.734], [8.646, 7.117, 7.918], [7.672, 8.94, 1.715], [2.997, 5.375, 5.661], [2.154, 10.496, 10.314], [9.471, 0.744, 6.095], [8.447, 7.139, 5.329], [0.606, 7.788, 9.691], [5.151, 10.057, 0.576], [2.104, 1.519, 2.52], [8.44, 2.948, 10.34], [5.543, 3.262, 9.916]], "Sn": [[5.896, 1.7, 4.071], [3.554, 3.683, 9.613], [7.729, 3.072, 1.602], [4.844, 7.969, 10.264], [5.406, 1.303, 10.582], [3.477, 4.04, 2.577], [1.111, 4.85, 5.207], [3.69, 5.892, 7.495], [5.797, 0.002, 7.513], [7.74, 9.063, 4.884], [8.909, 5.161, 7.756], [2.163, 7.457, 3.288], [1.34, 8.874, 0.548], [8.85, 0.953, 9.974], [8.104, 5.313, 4.407], [2.718, 9.181, 6.343], [9.33, 2.563, 5.164], [7.362, 6.922, 1.3], [4.885, 6.646, 4.65], [5.799, 9.501, 2.419]], "Zn": [[0.392, 2.758, 2.568], [9.344, 7.937, 9.551], [6.733, 7.657, 7.78], [6.082, 3.341, 7.271]]}}, "run_times": ["r²SCAN response to a field in our DFT code, 4 runs (98 to 101 atoms): 26 to 27 s each on one H100."]}